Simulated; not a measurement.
{"material": "amorphous Si₆₂B₃₁Al₇ oxide", "nominal_atomic_percent": {"Al": 2.49, "B": 11.03, "O": 64.41, "Si": 22.06}, "how_its_cells_were_made": "The learned potential PET-MAD-S 1.6 cooled 6 melts of about 101 atoms (starting temperature 4300 to 4500 K) at 120 K/ps, with its pressure corrected to DFT's, to 45% of their starting temperature, and then to 300 K in a few ps. VASP, in r²SCAN+rVV10 without spin, then relaxed each glass's atoms and volume at 0 K. Springs kept the hot anions from pairing. So fast a quench leaves more disorder than a real glass has, and the composition may really crystallise or unmix.", "cell": "Number 5 of 6. One cell's values scatter about the glass's.", "atoms_in_the_cell": {"Al": 3, "B": 11, "O": 65, "Si": 22}, "structure": {"method": "A learned potential's quench, last relaxed in r²SCAN+rVV10 by our DFT code.", "cubic_cell_side_angstrom": 11.122, "positions_angstrom": {"Al": [[5.81, 7.74, 1.93], [10.67, 3.1, 5.32], [0.94, 0.16, 2.21]], "B": [[5.99, 2.3, 6.99], [5.41, 4.19, 8.69], [9.81, 2.88, 7.6], [9.11, 4.99, 8.28], [7.15, 9.92, 0.37], [1.15, 8.74, 4.57], [9.74, 5.31, 3.61], [3.71, 10.35, 8.26], [8.43, 4.83, 1.47], [1.22, 7.21, 8.01], [9.98, 7.7, 4.38]], "O": [[8.34, 6.08, 8.09], [0.34, 6.37, 0.27], [4.2, 3.55, 2.16], [0.69, 7.69, 9.17], [9.03, 5.58, 2.45], [1.68, 8.1, 7.11], [4.15, 8.03, 5.35], [6.14, 2.87, 0.54], [6.08, 3.22, 7.99], [7.82, 5.44, 0.4], [1.52, 1.74, 2.38], [3.22, 1.39, 4.32], [4.07, 4.4, 8.44], [2.74, 5.76, 10.33], [1.96, 7.81, 3.98], [4.56, 9.44, 7.65], [6.88, 7.32, 9.8], [4.12, 8.33, 2.62], [5.48, 6.46, 0.79], [1.31, 5.9, 7.65], [3.63, 3.31, 10.76], [8.51, 10.04, 0.22], [10.46, 10.77, 2.01], [2.43, 10.56, 7.79], [0.72, 1.97, 4.84], [9.92, 4.11, 4.17], [10.56, 0.44, 10.7], [8.77, 3.82, 7.71], [10.92, 8.69, 4.45], [10.96, 9.97, 7.46], [4.63, 10.65, 5.4], [2.11, 10.06, 2.19], [1.62, 9.81, 5.33], [10.33, 5.09, 8.96], [8.61, 8.67, 8.02], [1.59, 3.76, 9.13], [4.29, 1.09, 0.69], [10.24, 2.21, 8.74], [8.76, 10.65, 6.24], [2.2, 5.24, 1.72], [8.28, 1.29, 4.37], [2.31, 3.83, 3.91], [8.9, 0.01, 8.75], [8.33, 1.87, 10.58], [6.65, 8.99, 1.16], [5.76, 1.2, 3.77], [4.12, 11.09, 9.34], [4.02, 9.66, 0.37], [6.52, 8.88, 5.84], [8.71, 8.08, 4.66], [8.47, 3.46, 1.56], [10.34, 6.41, 4.19], [4.9, 2.11, 6.18], [10.98, 9.02, 0.14], [7.27, 10.12, 3.63], [2.38, 7.76, 0.83], [9.59, 2.07, 6.37], [11.09, 3.67, 6.99], [9.37, 7.39, 10.16], [3.85, 5.93, 3.62], [7.06, 1.47, 6.78], [7.54, 1.03, 1.86], [6.02, 4.88, 9.69], [6.32, 10.79, 10.78], [6.44, 7.58, 3.52]], "Si": [[3.02, 4.31, 9.67], [1.95, 2.24, 3.86], [4.71, 10.97, 10.84], [1.93, 6.25, 0.52], [3.19, 4.64, 2.84], [7.21, 0.58, 3.37], [10.06, 10.3, 0.52], [4.97, 9.24, 6.09], [10.9, 7.6, 10.5], [8.36, 1.05, 5.96], [7.62, 2.29, 0.83], [8.28, 7.43, 8.99], [6.51, 6.02, 10.75], [1.36, 9.68, 6.94], [4.55, 2.7, 0.8], [3.07, 9.02, 1.48], [3.55, 7.48, 3.98], [7.25, 8.66, 4.39], [9.35, 10.06, 7.63], [0.56, 4.59, 8.22], [9.5, 1.16, 9.71], [4.65, 1.07, 4.94]]}}, "density": {"method": "The volume that VASP's r²SCAN+rVV10 gave after the learned potential's quench.", "known_error": "It was 4% from the measured density (root mean square) in 45 oxide glasses and dense films.", "g_per_cm3": 2.24}, "thermal_conductivity": {"method": "Calculated by the harmonic theory of Allen and Feldman, in r²SCAN+rVV10 without spin, by our plane-wave PAW DFT code. That relaxed the cell's atoms again at its volume, to 0.003 eV/Å, and found its force constants by perturbation theory, at 500 eV and Γ. They were interpolated to 4×4×4 wavevectors, with the long-ranged forces of the Born charges. A mode's diffusivity sums its couplings to the others by the heat flux, and we gave that sum's delta function a Gaussian's standard deviation of 1.6 meV, which is four spacings of the lower half of the modes. The modes have Bose–Einstein statistics, and the structure is frozen at every temperature. Anharmonicity, the long free paths of sound waves, any electrons' heat and a film's interfaces are left out.", "known_error": "It usually reads low, and it failed its check on films. For about 55 bulk oxide glasses at room temperature, it gave a median 0.8 of the measured value, and 0.65 to 1.1 for eight in ten. About a quarter of those were measured as diffusivities, which we multiplied by our own heat capacities. For 19 oxide and nitride films the median was 0.8 too, but that range was 0.5 to 1.6, and it predicted the changes between one laboratory's films no better than assuming none. In–Zn and In–Ga–Zn oxides read 0.45 to 0.75, and no oxide of Hf or Zr could be checked. Other temperatures are nearly unchecked, and the cold values can be much lower still, as Si₃N₄'s was at 100 K.", "at_300_k_w_per_m_k": 0.87, "along_x_y_and_z_at_300_k_w_per_m_k": [0.892, 0.952, 0.768], "by_temperature_w_per_m_k": {"100 K": 0.418, "150 K": 0.587, "200 K": 0.709, "250 K": 0.8, "300 K": 0.87, "400 K": 0.969, "500 K": 1.03, "600 K": 1.08}}, "dielectric_response": {"method": "Perturbation theory in r²SCAN+rVV10 by our DFT code, on a shifted 2×2×2 mesh, with the ions' part from the harmonic modes at Γ. One soft mode can dominate that part in a cell.", "known_error": "These weren't themselves checked against measurements. In 356 oxide cells both constants were a median 2% above those of a method in VASP, whose static constant erred by about 25% against measured oxides. That one was 1.6 to 1.8 times too high for five of nine films with much La or Zr, and only 0.4 to 0.6 of the four highest measured constants, those of Nb₂O₅, SrTa₂O₆, LaLuO₃ and a bismuth borate.", "electronic_dielectric_constant": 2.23, "static_dielectric_constant": 4.08, "mean_born_charges_e": {"Al": 2.67, "B": 2.31, "O": -1.62, "Si": 3.26}}, "run_times": ["r²SCAN+rVV10 relaxation, perturbation theory with a field and Allen–Feldman sums in our DFT code (101 atoms): 412 s on 16 vCPUs (AMD EPYC)."]}